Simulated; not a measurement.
{"material": "amorphous ErYO₃ on 4H-SiC", "family": "amorphous insulators on GaN and silicon carbide", "design": {"channel": "4H-SiC", "host": "Y", "guest": "Er", "share": 0.5, "nitrogen": 0}, "what": "one periodic stack of partly crystallised ErYO₃ and 4H-SiC(0001), with two interfaces", "formula": "Er18Y18C120H24O66Si120", "method": "Quenched from the melt with the learned potential PET-MAD, and partly relaxed in r²SCAN (our DFT code) with the channel's inner planes held. The barriers use this stack's line-up, HSE06 edges for the channel, and dielectric-dependent PBE0 edges for the vibrating glass. The channel is two mirrored halves, whose backs are capped with hydrogen and face each other across a gap.", "check_against_measurements": {"summary": "Barriers for holes were compared with 18 photoemission values from three groups, mostly of simple oxides on GaN. A change of insulator within one group's values was 0.63 eV off, against 1.03 eV for predicting no change, but among the metal oxides alone it was hardly better than predicting no change. Barriers for electrons failed the same check (1.6 eV off, no better than no change), and oxynitrides, the interface's own dipole and the other properties are unchecked.", "properties": {"barrier for holes": {"bar": "missed, with an error in a change of 0.63 eV, where 0.5 was allowed and predicting no change gives 1.03", "least_change_taken_as_resolved": "0.65 eV"}}, "failed": {"barrier for electrons": "an error in a change of 1.63 eV, against a bar of 0.50 and 1.60 for predicting no change"}}, "known_limit": "Against 12 measured cases on GaN and SiC, ten of this method's conduction edges were within about 0.8 eV, as often high as low. MgO's was about 3 eV too low, and that of an oxide of Al and Ti 1.5 eV too high. So a change in the barrier for electrons between insulators was no better than predicting none. Where our DFT code holds a lanthanide's 4f shell in the core, it uses pslibrary's PAW files with an added f projector. That projector was set by agreement with VASP, so a repeat in VASP isn't wholly independent.", "caveats": ["The learned potential treated Er as Y. DFT has Er with its 4f shell in the core, so the edges leave out any 4f levels.", "By our own rule, a cell is partly crystallised if its cations' strongest Bragg peak is over half a perfect crystal's. Glassy ones have 0.15 to 0.4 of it, and some lie between.", "The hybrid's gaps of these glasses can miss those of real films by about 2 eV either way. Silica's is 9.9 eV against a measured 8.9 (Afanas'ev and Stesmans, 2000), and MgO's barriers on GaN are 2.3 eV for holes and 0.1 for electrons, against a measured 1.2 and 2.8 (Supardan and colleagues, 2019)."], "caution": "Some of these results are doubtful; see the notes after them.", "quench_ps": 14.1, "partly_crystallised": true, "strongest_bragg_peak_of_the_cations": 0.667, "barriers_ev": {"electrons": -0.467, "holes": 2.751}, "r2scan_gap_at_one_k_point_ev": 2.231, "largest_force_left_ev_angstrom": 0.074, "structure_from_learned_potential": {"lattice_angstrom": [[9.228, 5.328, 0.0], [-9.228, 5.328, 0.0], [0.0, 0.0, 45.228]], "sites_fractional": [["Si", 0.0002, 0.4997, 0.6071], ["Si", 0.1648, 0.8335, 0.6066], ["Si", 0.0013, 0.0038, 0.6062], ["Si", 0.1686, 0.3349, 0.6061], ["Si", 0.3354, 0.6721, 0.6073], ["Si", 0.3327, 0.1677, 0.6048], ["Si", 0.5007, 0.5064, 0.6065], ["Si", 0.6693, 0.842, 0.6072], ["Si", 0.5029, 0.0083, 0.6054], ["Si", 0.663, 0.3364, 0.6069], ["Si", 0.8317, 0.6683, 0.6067], ["Si", 0.8363, 0.1711, 0.6048], ["C", 0.1662, 0.6674, 0.593], ["C", 0.3317, 0.0003, 0.5918], ["C", 0.1668, 0.1683, 0.5916], ["C", 0.3345, 0.5047, 0.5926], ["C", 0.5014, 0.8379, 0.5927], ["C", 0.4992, 0.3377, 0.5923], ["C", 0.6671, 0.6721, 0.5928], ["C", 0.8349, 0.0032, 0.592], ["C", 0.6695, 0.1737, 0.5918], ["C", 0.8333, 0.5014, 0.5932], ["C", 0.999, 0.8349, 0.5926], ["C", 0.0029, 0.3372, 0.5918], ["Si", 0.1666, 0.6666, 0.5508], ["Si", 0.3326, 0.9995, 0.5503], ["Si", 0.1664, 0.1667, 0.5501], ["Si", 0.3337, 0.5011, 0.5507], ["Si", 0.5002, 0.8337, 0.5507], ["Si", 0.5001, 0.3343, 0.5504], ["Si", 0.6666, 0.6678, 0.5507], ["Si", 0.8334, 0.0001, 0.5503], ["Si", 0.6672, 0.1682, 0.5503], ["Si", 0.8333, 0.4999, 0.5508], ["Si", 0.9997, 0.8335, 0.5506], ["Si", 0.0006, 0.3343, 0.5503], ["C", 0.1667, 0.5, 0.5364], ["C", 0.3333, 0.8333, 0.5364], ["C", 0.1667, 1.0, 0.5364], ["C", 0.3333, 0.3333, 0.5364], ["C", 0.5, 0.6667, 0.5364], ["C", 0.5, 0.1667, 0.5364], ["C", 0.6667, 0.5, 0.5364], ["C", 0.8333, 0.8333, 0.5364], ["C", 0.6667, 1.0, 0.5364], ["C", 0.8333, 0.3333, 0.5364], ["C", 0.0, 0.6667, 0.5364], ["C", 0.0, 0.1667, 0.5364], ["Si", 0.1667, 0.5, 0.4946], ["Si", 0.3333, 0.8333, 0.4946], ["Si", 0.1667, 1.0, 0.4946], ["Si", 0.3333, 0.3333, 0.4946], ["Si", 0.5, 0.6667, 0.4946], ["Si", 0.5, 0.1667, 0.4946], ["Si", 0.6667, 0.5, 0.4946], ["Si", 0.8333, 0.8333, 0.4946], ["Si", 0.6667, 1.0, 0.4946], ["Si", 0.8333, 0.3333, 0.4946], ["Si", 0.0, 0.6667, 0.4946], ["Si", 0.0, 0.1667, 0.4946], ["C", 0.1667, 0.6667, 0.4806], ["C", 0.3333, 0.0, 0.4806], ["C", 0.1667, 0.1667, 0.4806], ["C", 0.3333, 0.5, 0.4806], ["C", 0.5, 0.8333, 0.4806], ["C", 0.5, 0.3333, 0.4806], ["C", 0.6667, 0.6667, 0.4806], ["C", 0.8333, 0.0, 0.4806], ["C", 0.6667, 0.1667, 0.4806], ["C", 0.8333, 0.5, 0.4806], ["C", 0.0, 0.8333, 0.4806], ["C", 0.0, 0.3333, 0.4806], ["Si", 0.1667, 0.6667, 0.4389], ["Si", 0.3333, 0.0, 0.4389], ["Si", 0.1667, 0.1667, 0.4389], ["Si", 0.3333, 0.5, 0.4389], ["Si", 0.5, 0.8333, 0.4389], ["Si", 0.5, 0.3333, 0.4389], ["Si", 0.6667, 0.6667, 0.4389], ["Si", 0.8333, 0.0, 0.4389], ["Si", 0.6667, 0.1667, 0.4389], ["Si", 0.8333, 0.5, 0.4389], ["Si", 0.0, 0.8333, 0.4389], ["Si", 0.0, 0.3333, 0.4389], ["C", 1.0, 0.5, 0.4251], ["C", 0.1667, 0.8333, 0.4251], ["C", 0.0, 0.0, 0.4251], ["C", 0.1667, 0.3333, 0.4251], ["C", 0.3333, 0.6667, 0.4251], ["C", 0.3333, 0.1667, 0.4251], ["C", 0.5, 0.5, 0.4251], ["C", 0.6667, 0.8333, 0.4251], ["C", 0.5, 1.0, 0.4251], ["C", 0.6667, 0.3333, 0.4251], ["C", 0.8333, 0.6667, 0.4251], ["C", 0.8333, 0.1667, 0.4251], ["Si", 1.0, 0.5, 0.3832], ["Si", 0.1667, 0.8333, 0.3832], ["Si", 0.0, 0.0, 0.3832], ["Si", 0.1667, 0.3333, 0.3832], ["Si", 0.3333, 0.6667, 0.3832], ["Si", 0.3333, 0.1667, 0.3832], ["Si", 0.5, 0.5, 0.3832], ["Si", 0.6667, 0.8333, 0.3832], ["Si", 0.5, 1.0, 0.3832], ["Si", 0.6667, 0.3333, 0.3832], ["Si", 0.8333, 0.6667, 0.3832], ["Si", 0.8333, 0.1667, 0.3832], ["C", 0.1667, 0.6667, 0.3693], ["C", 0.3333, 0.0, 0.3693], ["C", 0.1667, 0.1667, 0.3693], ["C", 0.3333, 0.5, 0.3693], ["C", 0.5, 0.8333, 0.3693], ["C", 0.5, 0.3333, 0.3693], ["C", 0.6667, 0.6667, 0.3693], ["C", 0.8333, 0.0, 0.3693], ["C", 0.6667, 0.1667, 0.3693], ["C", 0.8333, 0.5, 0.3693], ["C", 0.0, 0.8333, 0.3693], ["C", 0.0, 0.3333, 0.3693], ["H", 0.1667, 0.6667, 0.3456], ["H", 0.3333, 0.0, 0.3456], ["H", 0.1667, 0.1667, 0.3456], ["H", 0.3333, 0.5, 0.3456], ["H", 0.5, 0.8333, 0.3456], ["H", 0.5, 0.3333, 0.3456], ["H", 0.6667, 0.6667, 0.3456], ["H", 0.8333, 0.0, 0.3456], ["H", 0.6667, 0.1667, 0.3456], ["H", 0.8333, 0.5, 0.3456], ["H", 0.0, 0.8333, 0.3456], ["H", 0.0, 0.3333, 0.3456], ["Si", 0.9979, 0.4976, 0.9991], ["Si", 0.1662, 0.8316, 0.9997], ["Si", 0.999, 0.0034, 0.0], ["Si", 0.1717, 0.3332, 0.9996], ["Si", 0.333, 0.6655, 0.999], ["Si", 0.3307, 0.1657, 0.0014], ["Si", 0.5016, 0.5041, 0.0003], ["Si", 0.6669, 0.8378, 0.9984], ["Si", 0.4992, 0.0032, 0.9993], ["Si", 0.6614, 0.334, 0.9995], ["Si", 0.8337, 0.6668, 0.9997], ["Si", 0.8313, 0.168, 0.0008], ["C", 0.1653, 0.6648, 0.0131], ["C", 0.3315, 0.9986, 0.014], ["C", 0.1648, 0.1663, 0.0146], ["C", 0.3342, 0.5015, 0.014], ["C", 0.4994, 0.8342, 0.0128], ["C", 0.4973, 0.335, 0.0142], ["C", 0.6686, 0.6712, 0.0132], ["C", 0.8319, 0.0008, 0.0137], ["C", 0.665, 0.1689, 0.0141], ["C", 0.8325, 0.4995, 0.0134], ["C", 0.0002, 0.835, 0.0132], ["C", 0.0024, 0.334, 0.0131], ["Si", 0.1665, 0.6663, 0.0553], ["Si", 0.333, 0.9994, 0.0556], ["Si", 0.1661, 0.1666, 0.056], ["Si", 0.3335, 0.5003, 0.0556], ["Si", 0.5, 0.8334, 0.0551], ["Si", 0.4997, 0.3338, 0.0557], ["Si", 0.667, 0.6677, 0.0553], ["Si", 0.8328, 0.9997, 0.0555], ["Si", 0.6661, 0.167, 0.0556], ["Si", 0.8333, 0.4998, 0.0553], ["Si", 0.0002, 0.8338, 0.0553], ["Si", 0.0007, 0.3337, 0.0553], ["C", 0.1667, 0.5, 0.0695], ["C", 0.3333, 0.8333, 0.0695], ["C", 0.1667, 1.0, 0.0695], ["C", 0.3333, 0.3333, 0.0695], ["C", 0.5, 0.6667, 0.0695], ["C", 0.5, 0.1667, 0.0695], ["C", 0.6667, 0.5, 0.0695], ["C", 0.8333, 0.8333, 0.0695], ["C", 0.6667, 1.0, 0.0695], ["C", 0.8333, 0.3333, 0.0695], ["C", 0.0, 0.6667, 0.0695], ["C", 0.0, 0.1667, 0.0695], ["Si", 0.1667, 0.5, 0.1113], ["Si", 0.3333, 0.8333, 0.1113], ["Si", 0.1667, 1.0, 0.1113], ["Si", 0.3333, 0.3333, 0.1113], ["Si", 0.5, 0.6667, 0.1113], ["Si", 0.5, 0.1667, 0.1113], ["Si", 0.6667, 0.5, 0.1113], ["Si", 0.8333, 0.8333, 0.1113], ["Si", 0.6667, 1.0, 0.1113], ["Si", 0.8333, 0.3333, 0.1113], ["Si", 0.0, 0.6667, 0.1113], ["Si", 0.0, 0.1667, 0.1113], ["C", 0.1667, 0.6667, 0.1253], ["C", 0.3333, 0.0, 0.1253], ["C", 0.1667, 0.1667, 0.1253], ["C", 0.3333, 0.5, 0.1253], ["C", 0.5, 0.8333, 0.1253], ["C", 0.5, 0.3333, 0.1253], ["C", 0.6667, 0.6667, 0.1253], ["C", 0.8333, 0.0, 0.1253], ["C", 0.6667, 0.1667, 0.1253], ["C", 0.8333, 0.5, 0.1253], ["C", 0.0, 0.8333, 0.1253], ["C", 0.0, 0.3333, 0.1253], ["Si", 0.1667, 0.6667, 0.167], ["Si", 0.3333, 0.0, 0.167], ["Si", 0.1667, 0.1667, 0.167], ["Si", 0.3333, 0.5, 0.167], ["Si", 0.5, 0.8333, 0.167], ["Si", 0.5, 0.3333, 0.167], ["Si", 0.6667, 0.6667, 0.167], ["Si", 0.8333, 0.0, 0.167], ["Si", 0.6667, 0.1667, 0.167], ["Si", 0.8333, 0.5, 0.167], ["Si", 0.0, 0.8333, 0.167], ["Si", 0.0, 0.3333, 0.167], ["C", 1.0, 0.5, 0.1808], ["C", 0.1667, 0.8333, 0.1808], ["C", 0.0, 0.0, 0.1808], ["C", 0.1667, 0.3333, 0.1808], ["C", 0.3333, 0.6667, 0.1808], ["C", 0.3333, 0.1667, 0.1808], ["C", 0.5, 0.5, 0.1808], ["C", 0.6667, 0.8333, 0.1808], ["C", 0.5, 1.0, 0.1808], ["C", 0.6667, 0.3333, 0.1808], ["C", 0.8333, 0.6667, 0.1808], ["C", 0.8333, 0.1667, 0.1808], ["Si", 1.0, 0.5, 0.2227], ["Si", 0.1667, 0.8333, 0.2227], ["Si", 0.0, 0.0, 0.2227], ["Si", 0.1667, 0.3333, 0.2227], ["Si", 0.3333, 0.6667, 0.2227], ["Si", 0.3333, 0.1667, 0.2227], ["Si", 0.5, 0.5, 0.2227], ["Si", 0.6667, 0.8333, 0.2227], ["Si", 0.5, 1.0, 0.2227], ["Si", 0.6667, 0.3333, 0.2227], ["Si", 0.8333, 0.6667, 0.2227], ["Si", 0.8333, 0.1667, 0.2227], ["C", 0.1667, 0.6667, 0.2366], ["C", 0.3333, 0.0, 0.2366], ["C", 0.1667, 0.1667, 0.2366], ["C", 0.3333, 0.5, 0.2366], ["C", 0.5, 0.8333, 0.2366], ["C", 0.5, 0.3333, 0.2366], ["C", 0.6667, 0.6667, 0.2366], ["C", 0.8333, 0.0, 0.2366], ["C", 0.6667, 0.1667, 0.2366], ["C", 0.8333, 0.5, 0.2366], ["C", 0.0, 0.8333, 0.2366], ["C", 0.0, 0.3333, 0.2366], ["H", 0.1667, 0.6667, 0.2603], ["H", 0.3333, 0.0, 0.2603], ["H", 0.1667, 0.1667, 0.2603], ["H", 0.3333, 0.5, 0.2603], ["H", 0.5, 0.8333, 0.2603], ["H", 0.5, 0.3333, 0.2603], ["H", 0.6667, 0.6667, 0.2603], ["H", 0.8333, 0.0, 0.2603], ["H", 0.6667, 0.1667, 0.2603], ["H", 0.8333, 0.5, 0.2603], ["H", 0.0, 0.8333, 0.2603], ["H", 0.0, 0.3333, 0.2603], ["O", 0.4511, 0.8987, 0.7576], ["O", 0.6711, 0.8461, 0.9611], ["Er", 0.9853, 0.4529, 0.736], ["Er", 0.4819, 0.6139, 0.7386], ["O", 0.5413, 0.7646, 0.7027], ["Er", 0.6442, 0.9388, 0.8675], ["O", 0.194, 0.3367, 0.9635], ["O", 0.2132, 0.7744, 0.8097], ["O", 0.2354, 0.4671, 0.7441], ["O", 0.8825, 0.029, 0.8782], ["O", 0.3917, 0.1231, 0.8095], ["Y", 0.158, 0.2252, 0.7355], ["O", 0.1461, 0.039, 0.8501], ["O", 0.6491, 0.3374, 0.6436], ["Y", 0.6914, 0.0083, 0.7389], ["O", 0.8269, 0.1673, 0.9649], ["O", 0.5128, 0.0279, 0.6406], ["O", 0.3324, 0.1658, 0.641], ["O", 0.6758, 0.8547, 0.6439], ["O", 0.5694, 0.4919, 0.9043], ["Y", 0.4354, 0.9447, 0.8043], ["Er", 0.4413, 0.842, 0.9313], ["O", 0.6527, 0.041, 0.9105], ["Er", 0.5146, 0.3647, 0.8006], ["Er", 0.6749, 0.6721, 0.9332], ["O", 0.7526, 0.4364, 0.8081], ["O", 0.8501, 0.295, 0.853], ["O", 0.6862, 0.7475, 0.8514], ["Er", 0.2102, 0.7069, 0.8578], ["O", 0.9719, 0.6615, 0.8524], ["Y", 0.8585, 0.0447, 0.9298], ["O", 0.3183, 0.1588, 0.9656], ["O", 0.5065, 0.5144, 0.6434], ["O", 0.6484, 0.3331, 0.9638], ["O", 0.8235, 0.6607, 0.6428], ["Y", 0.902, 0.0763, 0.6769], ["Y", 0.9193, 0.8465, 0.742], ["O", 0.9984, 0.4934, 0.6444], ["O", 0.6894, 0.0672, 0.6935], ["O", 0.5127, 0.3653, 0.8485], ["Y", 0.1811, 0.487, 0.6729], ["O", 0.9229, 0.8435, 0.8029], ["Er", 0.3702, 0.1227, 0.861], ["Er", 0.2279, 0.4522, 0.797], ["O", 0.1539, 0.8271, 0.643], ["O", 0.0307, 0.4704, 0.7875], ["Er", 0.7805, 0.2846, 0.6727], ["Y", 0.1594, 0.9904, 0.9367], ["Er", 0.7459, 0.2629, 0.9319], ["Y", 0.4616, 0.5454, 0.8699], ["Y", 0.0339, 0.2601, 0.8675], ["O", 0.9445, 0.8274, 0.9109], ["Y", 0.1801, 0.0077, 0.6719], ["Y", 0.3911, 0.3351, 0.932], ["Er", 0.7697, 0.4468, 0.8599], ["O", 0.4165, 0.9307, 0.8577], ["Y", 0.2384, 0.8413, 0.7377], ["O", 0.2838, 0.2842, 0.7806], ["Er", 0.4668, 0.3386, 0.6728], ["O", 0.8032, 0.2255, 0.7573], ["O", 0.2558, 0.2166, 0.6962], ["O", 0.5098, 0.5152, 0.964], ["O", 0.533, 0.7435, 0.9001], ["O", 0.9268, 0.0515, 0.7271], ["O", 0.9992, 0.3086, 0.6973], ["O", 0.1722, 0.3356, 0.6417], ["O", 0.9994, 0.0135, 0.9633], ["O", 0.1554, 0.6455, 0.7042], ["Er", 0.6889, 0.7876, 0.8034], ["O", 0.9957, 0.4927, 0.9622], ["O", 0.1464, 0.0008, 0.7536], ["O", 0.1966, 0.6859, 0.9079], ["O", 0.8271, 0.4614, 0.906], ["O", 0.4957, 0.0056, 0.9636], ["O", 0.4955, 0.5685, 0.7928], ["O", 0.553, 0.5112, 0.7067], ["O", 0.8399, 0.4644, 0.7017], ["O", 0.3289, 0.1307, 0.9068], ["O", 0.2634, 0.3922, 0.8983], ["O", 0.1606, 0.8248, 0.9629], ["Er", 0.4608, 0.8797, 0.6746], ["Y", 0.9781, 0.6473, 0.7993], ["O", 0.266, 0.5422, 0.8445], ["O", 0.3236, 0.9564, 0.6978], ["O", 0.3359, 0.678, 0.6439], ["Y", 0.6741, 0.6943, 0.6738], ["Er", 0.983, 0.6465, 0.9298], ["Er", 0.1585, 0.4667, 0.932], ["O", 0.6586, 0.9768, 0.8152], ["O", 0.8353, 0.6652, 0.9633], ["O", 0.0473, 0.234, 0.816], ["O", 0.6984, 0.8045, 0.7553], ["Er", 0.1468, 0.0721, 0.8015], ["O", 0.3295, 0.6591, 0.9626], ["O", 0.9649, 0.2736, 0.9135], ["O", 0.0009, 0.685, 0.7516], ["Y", 0.8521, 0.2623, 0.8039], ["Y", 0.9307, 0.855, 0.8621], ["Y", 0.9802, 0.6552, 0.6756], ["O", 0.0072, 0.0112, 0.6426], ["O", 0.8466, 0.1765, 0.6407], ["O", 0.9278, 0.8243, 0.6937]]}, "structure_after_r2scan": {"lattice_angstrom": [[9.228, 5.328, 0.0], [-9.228, 5.328, 0.0], [0.0, 0.0, 45.228]], "sites_fractional": [["Si", 0.9995, 0.4965, 0.6066], ["Si", 0.1632, 0.8291, 0.6063], ["Si", 0.0015, 0.9998, 0.6066], ["Si", 0.1656, 0.3299, 0.6065], ["Si", 0.3349, 0.6707, 0.6071], ["Si", 0.3317, 0.1647, 0.605], ["Si", 0.4991, 0.5027, 0.6065], ["Si", 0.666, 0.8371, 0.6069], ["Si", 0.5024, 0.0065, 0.6056], ["Si", 0.6628, 0.3337, 0.607], ["Si", 0.8313, 0.6655, 0.6065], ["Si", 0.8358, 0.1671, 0.605], ["C", 0.1657, 0.6645, 0.5929], ["C", 0.331, 0.9976, 0.5921], ["C", 0.1662, 0.1657, 0.5918], ["C", 0.3325, 0.5013, 0.5933], ["C", 0.5002, 0.8362, 0.5926], ["C", 0.4986, 0.3348, 0.5925], ["C", 0.6659, 0.6686, 0.5929], ["C", 0.8341, 0.9994, 0.5924], ["C", 0.6694, 0.1711, 0.592], ["C", 0.8327, 0.499, 0.5933], ["C", 0.9982, 0.8319, 0.5925], ["C", 0.0015, 0.3336, 0.5918], ["Si", 0.1665, 0.666, 0.5507], ["Si", 0.3324, 0.999, 0.5504], ["Si", 0.1663, 0.1663, 0.5503], ["Si", 0.3331, 0.5002, 0.5508], ["Si", 0.4999, 0.8336, 0.5506], ["Si", 0.4999, 0.3337, 0.5505], ["Si", 0.6665, 0.6672, 0.5507], ["Si", 0.8334, 0.9994, 0.5505], ["Si", 0.6674, 0.1679, 0.5503], ["Si", 0.8333, 0.4994, 0.5508], ["Si", 0.9996, 0.8331, 0.5506], ["Si", 0.0005, 0.3337, 0.5503], ["C", 0.1667, 0.5, 0.5364], ["C", 0.3333, 0.8333, 0.5364], ["C", 0.1667, 1.0, 0.5364], ["C", 0.3333, 0.3333, 0.5364], ["C", 0.5, 0.6667, 0.5364], ["C", 0.5, 0.1667, 0.5364], ["C", 0.6667, 0.5, 0.5364], ["C", 0.8333, 0.8333, 0.5364], ["C", 0.6667, 1.0, 0.5364], ["C", 0.8333, 0.3333, 0.5364], ["C", 0.0, 0.6667, 0.5364], ["C", 0.0, 0.1667, 0.5364], ["Si", 0.1667, 0.5, 0.4946], ["Si", 0.3333, 0.8333, 0.4946], ["Si", 0.1667, 1.0, 0.4946], ["Si", 0.3333, 0.3333, 0.4946], ["Si", 0.5, 0.6667, 0.4946], ["Si", 0.5, 0.1667, 0.4946], ["Si", 0.6667, 0.5, 0.4946], ["Si", 0.8333, 0.8333, 0.4946], ["Si", 0.6667, 1.0, 0.4946], ["Si", 0.8333, 0.3333, 0.4946], ["Si", 0.0, 0.6667, 0.4946], ["Si", 0.0, 0.1667, 0.4946], ["C", 0.1667, 0.6667, 0.4806], ["C", 0.3333, 0.0, 0.4806], ["C", 0.1667, 0.1667, 0.4806], ["C", 0.3333, 0.5, 0.4806], ["C", 0.5, 0.8333, 0.4806], ["C", 0.5, 0.3333, 0.4806], ["C", 0.6667, 0.6667, 0.4806], ["C", 0.8333, 0.0, 0.4806], ["C", 0.6667, 0.1667, 0.4806], ["C", 0.8333, 0.5, 0.4806], ["C", 0.0, 0.8333, 0.4806], ["C", 0.0, 0.3333, 0.4806], ["Si", 0.1667, 0.6667, 0.4389], ["Si", 0.3333, 0.0, 0.4389], ["Si", 0.1667, 0.1667, 0.4389], ["Si", 0.3333, 0.5, 0.4389], ["Si", 0.5, 0.8333, 0.4389], ["Si", 0.5, 0.3333, 0.4389], ["Si", 0.6667, 0.6667, 0.4389], ["Si", 0.8333, 0.0, 0.4389], ["Si", 0.6667, 0.1667, 0.4389], ["Si", 0.8333, 0.5, 0.4389], ["Si", 0.0, 0.8333, 0.4389], ["Si", 0.0, 0.3333, 0.4389], ["C", 1.0, 0.5, 0.4251], ["C", 0.1667, 0.8333, 0.4251], ["C", 0.0, 0.0, 0.4251], ["C", 0.1667, 0.3333, 0.4251], ["C", 0.3333, 0.6667, 0.4251], ["C", 0.3333, 0.1667, 0.4251], ["C", 0.5, 0.5, 0.4251], ["C", 0.6667, 0.8333, 0.4251], ["C", 0.5, 1.0, 0.4251], ["C", 0.6667, 0.3333, 0.4251], ["C", 0.8333, 0.6667, 0.4251], ["C", 0.8333, 0.1667, 0.4251], ["Si", 1.0, 0.5, 0.3832], ["Si", 0.1667, 0.8333, 0.3832], ["Si", 0.0, 0.0, 0.3832], ["Si", 0.1667, 0.3333, 0.3832], ["Si", 0.3333, 0.6667, 0.3832], ["Si", 0.3333, 0.1667, 0.3832], ["Si", 0.5, 0.5, 0.3832], ["Si", 0.6667, 0.8333, 0.3832], ["Si", 0.5, 1.0, 0.3832], ["Si", 0.6667, 0.3333, 0.3832], ["Si", 0.8333, 0.6667, 0.3832], ["Si", 0.8333, 0.1667, 0.3832], ["C", 0.1667, 0.6667, 0.3693], ["C", 0.3333, 0.0, 0.3693], ["C", 0.1667, 0.1667, 0.3693], ["C", 0.3333, 0.5, 0.3693], ["C", 0.5, 0.8333, 0.3693], ["C", 0.5, 0.3333, 0.3693], ["C", 0.6667, 0.6667, 0.3693], ["C", 0.8333, 0.0, 0.3693], ["C", 0.6667, 0.1667, 0.3693], ["C", 0.8333, 0.5, 0.3693], ["C", 0.0, 0.8333, 0.3693], ["C", 0.0, 0.3333, 0.3693], ["H", 0.1667, 0.6667, 0.3456], ["H", 0.3333, 0.0, 0.3456], ["H", 0.1667, 0.1667, 0.3456], ["H", 0.3333, 0.5, 0.3456], ["H", 0.5, 0.8333, 0.3456], ["H", 0.5, 0.3333, 0.3456], ["H", 0.6667, 0.6667, 0.3456], ["H", 0.8333, 0.0, 0.3456], ["H", 0.6667, 0.1667, 0.3456], ["H", 0.8333, 0.5, 0.3456], ["H", 0.0, 0.8333, 0.3456], ["H", 0.0, 0.3333, 0.3456], ["Si", 0.9989, 0.4961, 0.9991], ["Si", 0.1662, 0.8295, 0.9998], ["Si", 0.0002, 0.0011, 0.9998], ["Si", 0.1718, 0.3319, 0.9994], ["Si", 0.333, 0.6638, 0.999], ["Si", 0.3315, 0.1645, 0.0012], ["Si", 0.5016, 0.5018, 0.0002], ["Si", 0.6662, 0.8352, 0.9984], ["Si", 0.4992, 0.0013, 0.9992], ["Si", 0.663, 0.332, 0.9991], ["Si", 0.8349, 0.665, 0.9995], ["Si", 0.8314, 0.1666, 0.0008], ["C", 0.166, 0.6634, 0.0131], ["C", 0.3319, 0.9975, 0.0138], ["C", 0.1655, 0.1651, 0.0143], ["C", 0.3347, 0.5001, 0.0138], ["C", 0.4995, 0.8327, 0.0127], ["C", 0.4985, 0.3335, 0.0138], ["C", 0.6691, 0.6692, 0.0128], ["C", 0.8324, 0.999, 0.0132], ["C", 0.6652, 0.1669, 0.0139], ["C", 0.8332, 0.4981, 0.0131], ["C", 0.0004, 0.8332, 0.0131], ["C", 0.0025, 0.3323, 0.013], ["Si", 0.1665, 0.6659, 0.0553], ["Si", 0.333, 0.9993, 0.0555], ["Si", 0.1661, 0.1664, 0.0558], ["Si", 0.3334, 0.4999, 0.0555], ["Si", 0.5, 0.8331, 0.055], ["Si", 0.4998, 0.3334, 0.0556], ["Si", 0.6672, 0.6675, 0.0552], ["Si", 0.8328, 0.9993, 0.0554], ["Si", 0.6661, 0.1667, 0.0555], ["Si", 0.8334, 0.4994, 0.0552], ["Si", 0.0001, 0.8334, 0.0553], ["Si", 0.0007, 0.3334, 0.0553], ["C", 0.1667, 0.5, 0.0695], ["C", 0.3333, 0.8333, 0.0695], ["C", 0.1667, 1.0, 0.0695], ["C", 0.3333, 0.3333, 0.0695], ["C", 0.5, 0.6667, 0.0695], ["C", 0.5, 0.1667, 0.0695], ["C", 0.6667, 0.5, 0.0695], ["C", 0.8333, 0.8333, 0.0695], ["C", 0.6667, 1.0, 0.0695], ["C", 0.8333, 0.3333, 0.0695], ["C", 0.0, 0.6667, 0.0695], ["C", 0.0, 0.1667, 0.0695], ["Si", 0.1667, 0.5, 0.1113], ["Si", 0.3333, 0.8333, 0.1113], ["Si", 0.1667, 1.0, 0.1113], ["Si", 0.3333, 0.3333, 0.1113], ["Si", 0.5, 0.6667, 0.1113], ["Si", 0.5, 0.1667, 0.1113], ["Si", 0.6667, 0.5, 0.1113], ["Si", 0.8333, 0.8333, 0.1113], ["Si", 0.6667, 1.0, 0.1113], ["Si", 0.8333, 0.3333, 0.1113], ["Si", 0.0, 0.6667, 0.1113], ["Si", 0.0, 0.1667, 0.1113], ["C", 0.1667, 0.6667, 0.1253], ["C", 0.3333, 0.0, 0.1253], ["C", 0.1667, 0.1667, 0.1253], ["C", 0.3333, 0.5, 0.1253], ["C", 0.5, 0.8333, 0.1253], ["C", 0.5, 0.3333, 0.1253], ["C", 0.6667, 0.6667, 0.1253], ["C", 0.8333, 0.0, 0.1253], ["C", 0.6667, 0.1667, 0.1253], ["C", 0.8333, 0.5, 0.1253], ["C", 0.0, 0.8333, 0.1253], ["C", 0.0, 0.3333, 0.1253], ["Si", 0.1667, 0.6667, 0.167], ["Si", 0.3333, 0.0, 0.167], ["Si", 0.1667, 0.1667, 0.167], ["Si", 0.3333, 0.5, 0.167], ["Si", 0.5, 0.8333, 0.167], ["Si", 0.5, 0.3333, 0.167], ["Si", 0.6667, 0.6667, 0.167], ["Si", 0.8333, 0.0, 0.167], ["Si", 0.6667, 0.1667, 0.167], ["Si", 0.8333, 0.5, 0.167], ["Si", 0.0, 0.8333, 0.167], ["Si", 0.0, 0.3333, 0.167], ["C", 1.0, 0.5, 0.1808], ["C", 0.1667, 0.8333, 0.1808], ["C", 0.0, 0.0, 0.1808], ["C", 0.1667, 0.3333, 0.1808], ["C", 0.3333, 0.6667, 0.1808], ["C", 0.3333, 0.1667, 0.1808], ["C", 0.5, 0.5, 0.1808], ["C", 0.6667, 0.8333, 0.1808], ["C", 0.5, 1.0, 0.1808], ["C", 0.6667, 0.3333, 0.1808], ["C", 0.8333, 0.6667, 0.1808], ["C", 0.8333, 0.1667, 0.1808], ["Si", 1.0, 0.5, 0.2227], ["Si", 0.1667, 0.8333, 0.2227], ["Si", 0.0, 0.0, 0.2227], ["Si", 0.1667, 0.3333, 0.2227], ["Si", 0.3333, 0.6667, 0.2227], ["Si", 0.3333, 0.1667, 0.2227], ["Si", 0.5, 0.5, 0.2227], ["Si", 0.6667, 0.8333, 0.2227], ["Si", 0.5, 1.0, 0.2227], ["Si", 0.6667, 0.3333, 0.2227], ["Si", 0.8333, 0.6667, 0.2227], ["Si", 0.8333, 0.1667, 0.2227], ["C", 0.1667, 0.6667, 0.2366], ["C", 0.3333, 0.0, 0.2366], ["C", 0.1667, 0.1667, 0.2366], ["C", 0.3333, 0.5, 0.2366], ["C", 0.5, 0.8333, 0.2366], ["C", 0.5, 0.3333, 0.2366], ["C", 0.6667, 0.6667, 0.2366], ["C", 0.8333, 0.0, 0.2366], ["C", 0.6667, 0.1667, 0.2366], ["C", 0.8333, 0.5, 0.2366], ["C", 0.0, 0.8333, 0.2366], ["C", 0.0, 0.3333, 0.2366], ["H", 0.1667, 0.6667, 0.2603], ["H", 0.3333, 0.0, 0.2603], ["H", 0.1667, 0.1667, 0.2603], ["H", 0.3333, 0.5, 0.2603], ["H", 0.5, 0.8333, 0.2603], ["H", 0.5, 0.3333, 0.2603], ["H", 0.6667, 0.6667, 0.2603], ["H", 0.8333, 0.0, 0.2603], ["H", 0.6667, 0.1667, 0.2603], ["H", 0.8333, 0.5, 0.2603], ["H", 0.0, 0.8333, 0.2603], ["H", 0.0, 0.3333, 0.2603], ["O", 0.4613, 0.8741, 0.7584], ["O", 0.6659, 0.8401, 0.9605], ["Er", 0.9762, 0.4421, 0.7347], ["Er", 0.495, 0.609, 0.7394], ["O", 0.5488, 0.7611, 0.7041], ["Er", 0.6543, 0.9269, 0.8685], ["O", 0.1932, 0.3358, 0.9631], ["O", 0.2167, 0.8107, 0.8073], ["O", 0.2599, 0.4496, 0.7476], ["O", 0.8914, 0.0235, 0.879], ["O", 0.4309, 0.1169, 0.81], ["Y", 0.1806, 0.2101, 0.7393], ["O", 0.1702, 0.0107, 0.8492], ["O", 0.6502, 0.3344, 0.644], ["Y", 0.7059, 0.9983, 0.7382], ["O", 0.8255, 0.1645, 0.9648], ["O", 0.5142, 0.0281, 0.641], ["O", 0.3323, 0.1621, 0.6413], ["O", 0.6608, 0.8412, 0.6436], ["O", 0.5708, 0.4873, 0.9049], ["Y", 0.4552, 0.9278, 0.8049], ["Er", 0.4609, 0.8392, 0.9329], ["O", 0.6596, 0.0377, 0.9104], ["Er", 0.5234, 0.3537, 0.8023], ["Er", 0.6751, 0.6634, 0.9344], ["O", 0.7618, 0.4341, 0.8085], ["O", 0.8362, 0.2844, 0.8541], ["O", 0.7009, 0.7336, 0.8517], ["Er", 0.2208, 0.7142, 0.8584], ["O", 0.9815, 0.6514, 0.8516], ["Y", 0.8618, 0.0435, 0.9311], ["O", 0.3202, 0.1582, 0.9652], ["O", 0.5029, 0.5089, 0.6436], ["O", 0.6543, 0.3303, 0.9633], ["O", 0.823, 0.6574, 0.6429], ["Y", 0.9451, 0.107, 0.6768], ["Y", 0.9332, 0.8396, 0.742], ["O", 0.9988, 0.4878, 0.644], ["O", 0.7039, 0.0637, 0.6934], ["O", 0.5194, 0.3569, 0.8492], ["Y", 0.1872, 0.4907, 0.6721], ["O", 0.9366, 0.8338, 0.8019], ["Er", 0.39, 0.1147, 0.8617], ["Er", 0.2365, 0.4396, 0.7979], ["O", 0.1495, 0.8168, 0.6427], ["O", 0.0465, 0.4729, 0.7862], ["Er", 0.7772, 0.2738, 0.672], ["Y", 0.1674, 0.9869, 0.9364], ["Er", 0.7512, 0.2616, 0.9317], ["Y", 0.4708, 0.5443, 0.8699], ["Y", 0.0249, 0.2576, 0.8691], ["O", 0.9603, 0.8209, 0.9101], ["Y", 0.1906, 0.9948, 0.6723], ["Y", 0.3888, 0.3324, 0.9318], ["Er", 0.7757, 0.4469, 0.8604], ["O", 0.4293, 0.9222, 0.8584], ["Y", 0.2489, 0.8201, 0.737], ["O", 0.2823, 0.2513, 0.787], ["Er", 0.4668, 0.3352, 0.6717], ["O", 0.8071, 0.2154, 0.7582], ["O", 0.2559, 0.2066, 0.6962], ["O", 0.5105, 0.5123, 0.9637], ["O", 0.5501, 0.7422, 0.9007], ["O", 0.9485, 0.0528, 0.7279], ["O", 0.0001, 0.3172, 0.6966], ["O", 0.1613, 0.3229, 0.6427], ["O", 0.002, 0.0074, 0.9629], ["O", 0.1483, 0.6254, 0.7054], ["Er", 0.7019, 0.771, 0.8039], ["O", 0.9995, 0.491, 0.962], ["O", 0.1692, 0.9859, 0.7518], ["O", 0.1982, 0.679, 0.9068], ["O", 0.8308, 0.4599, 0.9061], ["O", 0.4954, 0.0004, 0.9633], ["O", 0.5106, 0.5544, 0.7925], ["O", 0.552, 0.5049, 0.7059], ["O", 0.832, 0.4505, 0.7018], ["O", 0.3352, 0.1317, 0.9057], ["O", 0.265, 0.3984, 0.8977], ["O", 0.1585, 0.8193, 0.9629], ["Er", 0.4857, 0.8801, 0.6731], ["Y", 0.9843, 0.6396, 0.7989], ["O", 0.3009, 0.5798, 0.8406], ["O", 0.3349, 0.9368, 0.6973], ["O", 0.3383, 0.6789, 0.644], ["Y", 0.6768, 0.6914, 0.6734], ["Er", 0.986, 0.6423, 0.9304], ["Er", 0.1624, 0.469, 0.9324], ["O", 0.6659, 0.9474, 0.8176], ["O", 0.8379, 0.6627, 0.9629], ["O", 0.0543, 0.2622, 0.8207], ["O", 0.7121, 0.7941, 0.7557], ["Er", 0.1886, 0.0189, 0.8005], ["O", 0.3313, 0.6572, 0.9624], ["O", 0.9658, 0.2749, 0.9149], ["O", 0.0019, 0.6716, 0.751], ["Y", 0.8639, 0.2723, 0.8043], ["Y", 0.9455, 0.8504, 0.8622], ["Y", 0.9753, 0.6425, 0.6751], ["O", 0.0114, 0.0035, 0.643], ["O", 0.8475, 0.1701, 0.641], ["O", 0.9447, 0.8178, 0.6945]]}, "definitions": "The barrier for holes is the channel's valence edge less the insulator's, and that for electrons is the insulator's conduction edge less the channel's. By our own rule, the glass's valence edge passes over one filled level for every 20 anions, which in oxides usually puts it 0.2 to 0.7 eV under the highest, and with nitrogen can put it further. Its conduction edge passes over up to as many empty levels that are spread over fewer than ten atoms.", "notes_on_the_results": {"caveats": ["Half or more of this design's stacks partly crystallised, so its mean barriers aren't those of a wholly amorphous insulator."]}, "run_times": ["r²SCAN and HSE06 on the channel's crystal in our DFT code (8 atoms): 8 s on 16 vCPUs (Intel Xeon).", "melt, quench and vibrations of the glass with PET-MAD, 6 runs (100 atoms): 722 to 1,623 s each on 4 vCPUs (Intel Xeon).", "r²SCAN relaxation of the glass in our DFT code, 6 runs (100 atoms): 269 to 690 s each on 16 vCPUs (Intel Xeon).", "levels of the glass in our DFT code, once with HSE06 and twice with dielectric-dependent PBE0, 6 runs (100 atoms): 216 to 736 s each on 16 vCPUs (AMD EPYC, Intel Xeon).", "melt and quench of the insulator on the channel with PET-MAD, 10 runs (270 atoms): 977 to 1,685 s each on 16 vCPUs (AMD EPYC, Intel Xeon).", "r²SCAN relaxation of the stack in our DFT code, 10 runs (366 atoms): 201 to 440 s each on 16 vCPUs (AMD EPYC, Intel Xeon)."]}